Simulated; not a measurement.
{"formula": "AgCu3S2", "space_group": "Ibam", "property": "lattice thermal conductivity", "of": {"temperature_K": 300}, "method": {"name": "harmonic phonons by finite displacements in r²SCAN", "program": "Our DFT code for the forces and phonopy 4.13 for the interpolation, with our own scripts for the force constants and sums", "known_error": "In our tests of r²SCAN, 11 of 136 crystals with a measured structure had an imaginary mode, and in 7 crystals whose lowest mode was at 20i to 73i cm⁻¹, VASP's lay within 9 cm⁻¹ of it."}, "notes": ["Wavevectors q are in the reciprocal axes of the conventional cell. After ≡ comes the shortest equivalent one.", "The remaining notes are on the crystal's structure and ground state.", "r²SCAN puts Cu's and Ag's filled d levels too high, so such a compound's gap is typically 0.6 to 1.1 eV too narrow, and can close."], "values": {"conductivity_W_per_m_K": null}, "structure": {"cell": {"a": 7.308, "b": 9.159, "c": 6.811}, "sites": [["Ag", "4a", 0, 0, 0.25], ["Cu", "4d", 0.5, 0, 0], ["Cu", "8e", 0.25, 0.25, 0.25], ["S", "8j", 0.2428, 0.1091, 0]], "relaxed_in": "r²SCAN", "starting_structure": "a calculated one from the Alexandria database"}, "ground_state": {"method": "r²SCAN", "program": "our DFT code", "energy_above_hull_meV_per_atom": 92, "magnetic_order": "none"}, "notes_on_the_results": {"notes": ["No conductivity was calculated, since the Boltzmann equation needs every phonon to be real.", "There are imaginary modes at 5 of the 5 wavevectors that were calculated. The lowest calculated mode is 33i cm⁻¹ at the zone-boundary point q = (0, 0, 1) ≡ (0, 1, 0). It has 59% of its kinetic energy on Ag, 23% on S and 17% on Cu. Ag moves furthest. So the crystal would distort at 0 K, unless zero-point motion prevents it. Heat can make such a structure stable, which harmonic phonons can't show."]}, "run_times": {"this_property": ["Our DFT code, r²SCAN single point (12 atoms, 6×6×6 k-mesh): 14 s on 4 vCPUs (AMD EPYC).", "Our DFT code, r²SCAN single point, 52 runs: from 16 s (12 atoms, 6×6×6 k-mesh) to 67 s (24 atoms, 108 k-points) on 16 vCPUs, summing to 31 min.", "Our DFT code, r²SCAN DFPT permittivity and Born charges with their ground state (12 atoms, 5×5×5 k-mesh, further k-points of its own for the field's response): 52 s on 16 vCPUs (AMD EPYC).", "phonopy, phonon spectrum and thermal properties from given force constants (12 atoms): 5 s on 4 vCPUs (AMD EPYC).", "phonopy, phonon density of states from given force constants (12 atoms): 3 s on 4 vCPUs (AMD EPYC).", "Together these used 8.4 vCPU-hours."]}}